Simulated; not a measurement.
{"material": "A free film of brookite (Pbca) TiO2 with (010) faces, 6 layers of cations thick, at its crystal's own lattice, with 2 × (HF taken up) on each face of the cell", "series": ["A free film of brookite (Pbca) TiO2 with (010) faces, 6 layers of cations thick, at its crystal's own lattice, with both faces ended alike. What changes is the ending."], "method": "Plane-wave PAW DFT in VASP 6.6.1, with static nuclei and a 600 eV cutoff, on a neutral periodic film of Ti24O48F4H4 with 14 Å of vacuum and a dipole correction. It was cut from the crystal's r²SCAN+rVV10 structure (indexed on a cell of 9.167, 5.441 and 5.123 Å at 90.0°, 90.0° and 90.0°), with a face of 5.123 × 9.167 Å at 90.0°. Energies are on a 2×1 k-mesh that is shifted off Γ. Levels are on a 2×2 one with Γ, which can miss a band's edge, and so are HSE06's energies, as differences from r²SCAN+rVV10's. One-shot HSE06 is HSE06's energy and levels on r²SCAN+rVV10's orbitals, without self-consistency. There is no vibrational energy, substrate or electrode. The learned potential PET-MAD, with an electrostatic term of ours, relaxed 1368 arrangements of a face on 3 cuts of the crystal, with the inside held, and then 96 whole films. It also relaxed 1 start made from the forms that like films take at another thickness or strain, in a smaller cell or in a like compound. With steps from PET-MAD, r²SCAN+rVV10 relaxed 4 structures, and this is the lowest that keeps the phase. The others ended +0.00, +0.08 and +0.15 eV from it. No larger cell was searched, and no other phase unless this film or a like one fell into it. Every atom was free, with no symmetry. The other functionals' values are single points on that structure and on its crystal's. By our own marks, a film keeps its phase if at most a twentieth of its middle layers' bonds break, as few are new, and as vectors they lie within 0.35 Å of the crystal's on average. A bond that moves by over 1.2 Å counts as broken.", "known_errors": ["We have no measured energy for this sort of ending.", "The crystals' ionisation energies in HSE06, one-shot or self-consistent, against 9 from photoemission on oxides and GaN: 7% off on average (our mark is 10%), and 3 are too large in size; the changes between them are 71% off (mark 50%), and 24 of 27 go the right way. This missed our marks.", "A search with twice the effort, from another seed, found a lower form, by over 0.02 J/m², in 3 of 34 films with an ending or moved ions that keep their phase. The largest gain was 0.09 J/m², or 8% of their mean surface energy.", "The records give the forms so found, but a film with no such start may have missed as much.", "With hydrogen on the faces, the levels depend on which of several nearly tied arrangements is lowest. In 33 of our first 94 watered films with several forms, those within 0.1 eV of each other differed by over 0.5 eV in the vacuum's step, and by up to 1.9 eV, or 30% of an ionisation energy.", "In PBEsol, Quantum ESPRESSO's energies for each area differ from VASP's by 1.1% on average, in 82 of our bare films.", "On average over the 83 of our bare TiO2 films that had both, one-shot HSE06 differs from self-consistent HSE06 by 1.2% in the energy for each area, -0.04 eV (-0.4%) in the ionisation energy and +0.40 eV (+10.1%) in the gap.", "All these functionals put the anatase, brookite and α-PbO₂-type crystals under rutile, but calorimetry has the first two 27 and 7 meV per cation over it (Ranade et al., 2002), so comparisons of TiO2's phases are biased against rutile."], "thickness_at_the_crystal's_density_nm": 1.63, "r²SCAN+rVV10_phase": "Of the 72 bonds that its middle has as cut, it has broken 0, and it has made 0 new. As vectors they lie 0.03 Å from the crystal's. The coordination there is 5.8. So it keeps its phase.", "energies": {"about": "The film's energy over that of its crystal and the gases, for the area of its two faces, so it's their mean. The cell takes up 4 HF, as free molecules at 0 K.", "surface_energy_J_per_m2": {"r²SCAN+rVV10": 0.157, "r²SCAN": 0.006, "PBEsol": -0.007, "LDA": 0.026, "one-shot HSE06": -0.04}, "the_compound's_usual_phase": "rutile (P4₂/mnm)", "the_film's_energy_over_that_phase's_crystal_and_the_gases_meV_per_cation": {"r²SCAN+rVV10": 22.7, "r²SCAN": -27.3, "PBEsol": -43.5, "LDA": -25.2, "one-shot HSE06": -52.5}, "its_own_crystal's_part_of_that_meV_per_cation": {"r²SCAN+rVV10": -15.8, "r²SCAN": -28.7, "PBEsol": -41.9, "LDA": -31.7, "one-shot HSE06": -42.7}, "coverage": "4.26 × (HF taken up) per nm²", "energy_of_the_change_from_the_bare_film_eV": {"for": "each (HF taken up)", "r²SCAN+rVV10": -1.648, "r²SCAN": -1.547, "PBEsol": -1.402, "LDA": -1.708, "one-shot HSE06": -1.389, "methods_agree_on_the_sign": "yes"}}, "r²SCAN+rVV10_stress": {"about": "The film's stress beyond its crystal's, as the mean of its two faces. It's positive where a face would shrink, and x is along the cell's first axis.", "surface_stress_N_per_m": {"xx": -0.87, "yy": -0.78, "xy": -0.01}}, "levels_eV": {"the_top's_vacuum_over_the_bottom's": {"r²SCAN+rVV10": -0.39, "r²SCAN": -0.39, "PBEsol": -0.38, "LDA": -0.39}, "about_the_edges": "Against the vacuum beside each face. The film's own edges are its last filled and first empty levels, wherever in the film they lie. The crystal's edges are those of the bulk, placed by the mean potential at the middle layers' cations, so they leave out surface states and confinement.", "the_film's_own_edges": {"r²SCAN+rVV10": {"top": {"ionisation_energy": 7.99, "electron_affinity": 4.94}, "bottom": {"ionisation_energy": 8.37, "electron_affinity": 5.33}, "gap": 3.04}, "one-shot HSE06": {"top": {"ionisation_energy": 8.69, "electron_affinity": 4.12}, "bottom": {"ionisation_energy": 9.07, "electron_affinity": 4.51}, "gap": 4.57}}, "the_crystal's_edges": {"r²SCAN+rVV10": {"top": {"ionisation_energy": 7.88, "electron_affinity": 5.16}, "bottom": {"ionisation_energy": 8.27, "electron_affinity": 5.54}, "gap": 2.72}, "one-shot HSE06": {"top": {"ionisation_energy": 8.57, "electron_affinity": 4.34}, "bottom": {"ionisation_energy": 8.95, "electron_affinity": 4.72}, "gap": 4.23}}, "change_in_the_crystal's_ionisation_energy_from_the_bare_film_as_the_faces'_mean": {"r²SCAN+rVV10": 0.63, "one-shot HSE06": 0.64, "methods_agree_on_the_sign": "yes"}}, "r²SCAN+rVV10_structure": {"about": "Coordinations are Hoppe's effective ones, with their weighted bond lengths. An anion's charge is Bader's, with its hydrogens'. A face's anions are those down to 1.2 Å under its outer layer of cations.", "space_group_within_0.05_A": "P1", "its_cut_leaves_two_like_faces": true, "the_crystal": {"coordination": 5.8, "bond_A": 1.943, "bader_charge_e": 2.35, "anions": ["16 O on 3 cations at 1.96 Å, -1.18 e"]}, "layers_of_cations_from_the_top": {"coordination": [5.0, 5.6, 5.8, 5.8, 5.6, 5.0], "bond_A": [1.888, 1.936, 1.942, 1.942, 1.937, 1.891], "bader_charge_e": [2.34, 2.34, 2.35, 2.35, 2.34, 2.34]}, "spacings_between_them_A": [2.723, 2.729, 2.718, 2.729, 2.722], "their_changes_from_the_crystal's_percent": [0.1, 0.3, -0.1, 0.3, 0.1], "each_face's_anions_and_any_foreign_ones_inside": {"top": ["2 F on 1 cation at 1.80 Å, -0.66 e", "2 O on 2 cations at 1.81 Å, -1.07 e", "4 O on 3 cations at 1.96 Å, -1.18 e", "2 OH on 2 cations at 1.99 Å, -0.59 e"], "bottom": ["2 F on 1 cation at 1.79 Å, -0.64 e", "2 O on 2 cations at 1.82 Å, -1.09 e", "4 O on 3 cations at 1.96 Å, -1.18 e", "2 OH on 2 cations at 1.99 Å, -0.59 e"]}, "cell_A": [[5.123, 0.0, 0.0], [0.0, 9.167, 0.0], [0.0, 0.0, 31.9]], "fractional_positions": {"F": "0.5348 0.7105 0.7809; 0.9695 0.2120 0.7806; 0.0314 0.7231 0.2233; 0.4536 0.1932 0.2191", "H": "0.2346 0.4858 0.7678; 0.2700 0.9880 0.7675; 0.6726 0.5455 0.2554; 0.7584 0.9747 0.2331", "O": "0.1471 0.9806 0.7448; 0.3545 0.4805 0.7447; 0.5480 0.1999 0.7298; 0.9541 0.7000 0.7298; 0.4504 0.7607 0.6954; 0.0518 0.2605 0.6952; 0.8148 0.9759 0.6916; 0.6873 0.4759 0.6915; 0.1860 0.4882 0.6550; 0.3161 0.9882 0.6550; 0.9604 0.7664 0.6467; 0.5419 0.2664 0.6467; 0.4667 0.7302 0.6102; 0.0355 0.2303 0.6102; 0.6860 0.0095 0.6037; 0.8162 0.5096 0.6037; 0.3178 0.5096 0.5692; 0.1844 0.0095 0.5692; 0.9666 0.7295 0.5622; 0.5357 0.2294 0.5622; 0.4651 0.7702 0.5250; 0.0373 0.2700 0.5249; 0.6849 0.4905 0.5184; 0.8170 0.9905 0.5183; 0.1850 0.4903 0.4837; 0.3168 0.9905 0.4837; 0.9649 0.7699 0.4772; 0.5371 0.2702 0.4771; 0.4659 0.7292 0.4400; 0.0352 0.2295 0.4398; 0.8172 0.5093 0.4329; 0.6843 0.0100 0.4329; 0.1860 0.0104 0.3983; 0.3152 0.5097 0.3980; 0.9653 0.7310 0.3923; 0.5350 0.2303 0.3916; 0.4589 0.7668 0.3556; 0.0398 0.2683 0.3554; 0.6870 0.4885 0.3472; 0.8153 0.9880 0.3472; 0.3121 0.9748 0.3101; 0.1950 0.4748 0.3095; 0.9504 0.7582 0.3080; 0.5516 0.2604 0.3060; 0.4608 0.6979 0.2723; 0.0507 0.2070 0.2720; 0.8348 0.4909 0.2592; 0.6596 0.9810 0.2587", "Ti": "0.6160 0.6361 0.7304; 0.8864 0.1363 0.7303; 0.1031 0.8408 0.6988; 0.3992 0.3407 0.6987; 0.6310 0.8783 0.6454; 0.8713 0.3783 0.6453; 0.1471 0.6257 0.6130; 0.3550 0.1256 0.6130; 0.6406 0.6322 0.5598; 0.8615 0.1319 0.5598; 0.3654 0.3719 0.5275; 0.1371 0.8716 0.5275; 0.8654 0.3716 0.4747; 0.6375 0.8723 0.4745; 0.3616 0.1320 0.4423; 0.1405 0.6319 0.4423; 0.6460 0.6249 0.3893; 0.8553 0.1272 0.3888; 0.1301 0.8778 0.3572; 0.3705 0.3776 0.3563; 0.6036 0.8424 0.3038; 0.8968 0.3450 0.3029; 0.1150 0.6381 0.2723; 0.3845 0.1347 0.2713"}}, "run_times": ["a crystal's r²SCAN+rVV10 relaxation in VASP, with steps from PET-MAD (24 atoms): 976 s on 16 vCPUs (Intel Xeon).", "a search of the faces with the learned potential PET-MAD, 9 runs (72 to 80 atoms): 249 to 575 s each on 16 vCPUs (AMD EPYC, Intel Xeon).", "a film's r²SCAN+rVV10 relaxation in VASP, with steps from PET-MAD, 9 runs (72 to 80 atoms): 789 to 3,481 s each on 16 vCPUs (AMD EPYC, Intel Xeon).", "relaxations with the learned potential PET-MAD, 4 runs (72 to 80 atoms): 27 to 55 s each on 8 vCPUs (AMD EPYC, Intel Xeon).", "a film's single points in VASP, in r²SCAN+rVV10, r²SCAN, PBEsol and the LDA, with Bader's charges by critic2, 2 runs (72 to 80 atoms): 1,986 to 2,764 s each on 16 vCPUs (AMD EPYC).", "a film's one-shot HSE06 single point in VASP, after one in r²SCAN+rVV10, 2 runs (72 to 80 atoms): 1,448 to 1,507 s each on 32 vCPUs (AMD EPYC, Intel Xeon).", "a crystal's single points in VASP, in r²SCAN+rVV10, r²SCAN, PBEsol and the LDA, with Bader's charges by critic2, 2 runs (6 to 24 atoms): 170 to 561 s each on 8 vCPUs (AMD EPYC).", "a crystal's one-shot HSE06 single point in VASP, after one in r²SCAN+rVV10, 2 runs (24 atoms): 275 to 318 s each on 16 vCPUs (AMD EPYC).", "a crystal's single points in VASP, in r²SCAN+rVV10, r²SCAN, PBEsol and the LDA, with Bader's charges by critic2 (24 atoms): 640 s on 16 vCPUs (AMD EPYC).", "a crystal's r²SCAN+rVV10 relaxation in VASP, with steps from PET-MAD (6 atoms): 218 s on 8 vCPUs (AMD EPYC).", "a crystal's one-shot HSE06 single point in VASP, after one in r²SCAN+rVV10 (6 atoms): 351 s on 8 vCPUs (AMD EPYC).", "a molecule's r²SCAN+rVV10 relaxation in VASP, and its single points in the other functionals (2 atoms): 496 s on 16 vCPUs (AMD EPYC)."]}